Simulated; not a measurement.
{"formula": "CsLiCeCl6", "space_group": "P-31c", "property": "band gap", "method": {"name": "HSE06, without phonons or spin–orbit coupling, but for the values that name the coupling", "program": "dft", "known_error": "In our three tests on gaps that end in an empty f level, HSE06 without spin–orbit coupling lay 0 to 1.1 eV above the measured optical gap."}, "values": {"band_gap_eV": 3.29, "gap_type": "direct", "valence_top_at": "M", "conduction_bottom_at": "M", "least_direct_gap_eV": 3.29, "band_gap_with_spin_orbit_eV": 3.21}, "structure": {"cell": {"a": 6.698, "c": 15.491}, "sites": [["Cs", "2b", 0, 0, 0], ["Li", "2c", "1/3", "2/3", 0.25], ["Ce", "2d", "2/3", "1/3", 0.25], ["Cl", "12i", 0.0068, 0.3723, 0.1534]], "relaxed_in": "r²SCAN+rVV10", "starting_structure": "a calculated one from the Alexandria database"}, "ground_state": {"method": "r²SCAN+rVV10", "program": "dft", "energy_above_hull_meV_per_atom": 47, "band_gap_eV": 1.94, "magnetic_order": "none"}, "notes_on_the_results": {"notes": ["The conduction bands are as low at Γ, to within 0.01 eV.", "The gap with spin–orbit coupling is HSE06's, less the 0.08 eV that the coupling takes from the gap in r²SCAN on this structure."]}, "run_times": {"this_property": ["HSE06 single point (18 atoms, 32 k-points): 44 s on 32 vCPUs (AMD EPYC).", "r²SCAN single point, 2 runs (18 atoms): 15 s (32 k-points) and 19 s (75 k-points) on 4 vCPUs (AMD EPYC).", "r²SCAN single point with band energies (18 atoms, 32 k-points, bands at 29 k-points): 9 s on 16 vCPUs (AMD EPYC).", "r²SCAN single point with band energies (18 atoms, 32 k-points, bands at 9 k-points): 16 s on 4 vCPUs (AMD EPYC).", "r²SCAN+SOC single point with band energies (18 atoms, 32 k-points, with a search for the band edges over many further k-points): 15 s on 16 vCPUs (AMD EPYC).", "Together these used 33 vCPU-minutes.", "Of these, the runs added for a study of the band edges with spin–orbit coupling (methods run: r²SCAN, r²SCAN+SOC) used 9.7 vCPU-minutes.", "A calculation may also rest on runs that weren't added for it."]}}